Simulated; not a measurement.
{"formula": "Sr5Ca3Mn7TiO24", "space_group": "Cm", "property": "band gap", "method": {"name": "HSE06, without phonons or spin–orbit coupling", "program": "dft", "known_error": "In our tests on 44 magnetic insulators of 3d metals, HSE06 missed the measured gap, mostly an edge of absorption, by 0.7 eV on average, and was usually too wide."}, "notes": ["Whether the gap is direct is left open, since the calculated cell is nearly 4 copies of a smaller one, whose bands it folds together.", "The remaining notes are on the crystal's structure and ground state.", "r²SCAN+U can choose the wrong magnetic order, or give one to a crystal that really has none."], "caution": "The crystal's structure or ground state is in some doubt; see the notes after the results.", "structure": {"cell": {"a": 10.766, "b": 10.693, "c": 7.545, "beta": 90.01}, "sites": [["Sr", "2a", 0, 0, 0], ["Sr", "2a", 0.0001, 0, 0.4978], ["Sr", "2a", 0.5023, 0, 0.4974], ["Sr", "4b", 0.249, 0.2519, 0.4974], ["Ca", "2a", 0.5002, 0, 1.0001], ["Ca", "4b", 0.2512, 0.2521, 1.0003], ["Mn", "2a", 0.2508, 0, 0.246], ["Mn", "2a", 0.7488, 0, 0.2455], ["Mn", "2a", 0.7488, 0, 0.7517], ["Mn", "4b", 0.5007, 0.249, 0.2455], ["Mn", "4b", 0.5008, 0.2491, 0.7519], ["Ti", "2a", 0.251, 0, 0.7525], ["O", "2a", 0.2307, 0, 0.0027], ["O", "2a", 0.2701, 0, 0.494], ["O", "2a", 0.7226, 0, 0.9986], ["O", "2a", 0.769, 0, 0.4981], ["O", "4b", 0.0295, 0.2511, 0.9988], ["O", "4b", 0.1233, 0.127, 0.7314], ["O", "4b", 0.1244, 0.3756, 0.2666], ["O", "4b", 0.1253, 0.1253, 0.268], ["O", "4b", 0.1245, 0.3756, 0.7294], ["O", "4b", 0.3718, 0.3723, 0.2211], ["O", "4b", 0.3718, 0.3724, 0.7763], ["O", "4b", 0.3761, 0.125, 0.214], ["O", "4b", 0.3781, 0.1268, 0.7778], ["O", "4b", 0.4802, 0.2489, 0.4976]], "relaxed_in": "r²SCAN+U (U = 1.7 eV on Mn and 1.4 eV on Ti)", "starting_structure": "a calculated one from the Alexandria database"}, "values": {"band_gap_eV": 2.01, "gap_type": null, "least_direct_gap_eV": null, "sizes_of_the_largest_moments_within_atomic_spheres_μB": {"Mn": 2.56}}, "ground_state": {"method": "r²SCAN+U", "program": "dft", "energy_above_hull_meV_per_atom": 38, "band_gap_eV": 0.98, "magnetic_order": "ferrimagnetic", "kind_of_order_is_decided_in_this_method": false}, "notes_on_the_results": {"notes": ["The remaining notes are on the crystal's structure and ground state.", "The magnetic order is undecided, since the lowest states are too close to rank with confidence.", "In rougher runs, whose k-points may differ, another magnetic order lies only 1.9 meV per Mn above the one that is given, and has a gap in r²SCAN+U that is about 0.3 eV narrower."]}, "run_times": {"this_property": ["HSE06 single point with band energies (40 atoms, 16 k-points, bands at 2 k-points, spin-polarised): 4.6 min on 16 vCPUs (Intel Xeon)."]}}